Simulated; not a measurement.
{"conductor": "Rh (fcc)", "boundary": "Σ5 (430)/(100)[001] asymmetric tilt boundary", "disorientation_deg": 36.9, "series": ["The resistance of grain boundaries in Rh (fcc): the misorientation of the (310) twin, on other planes through [001]", "The resistance of the Σ5 (430)/(100)[001] asymmetric tilt boundary in cubic conductors"], "method": "Landauer transmission at zero bias between two semi-infinite perfect crystals, from plane-wave PAW DFT in our DFT code, in r²SCAN, PBEsol and LAK (the meta-GGA of Lebeda, Aschebrock and Kümmel), all on one structure. The junction's potential comes from a slab of 133 atoms, with about 15 Å or more of each crystal, k-points that span 38 Å or more, a Gaussian smearing of 0.1 eV and no search for lower electronic states. The program then solved that slab again with Fermi–Dirac occupations at 300 K, on k-points that it chose for an error of 1% in the resistance (222 inequivalent ones in r²SCAN, where the table of runs counts the first run's). Each crystal's potential comes from a bulk run of its own. The plane waves fade out smoothly around 450 eV in r²SCAN, 360 eV in PBEsol and 570 eV in LAK. The conductance per area, G, is averaged over the electrons' energies at 300 K, with the atoms at rest, and is summed over 329 inequivalent k-points in r²SCAN, which the program refined. With G₁ and G₂ the perfect crystals' ballistic conductances, the specific resistance is 1/G − (1/G₁ + 1/G₂)/2, a formula that takes the arriving electrons' directions to be randomised. 1 fΩ m² is 10⁻¹⁵ Ω m².", "structure_found_by": "The clean boundary is flat, ordered and at 0 K. 1,974 trials on interatomic potentials, ranked by the learned potential PET-MAD, proposed its forms. r²SCAN relaxed the best in a periodic bicrystal, whose boundaries are about 14 Å apart, and this is the lowest that ended soundly, or the simplest that ties with it. It was then set between two perfect crystals at r²SCAN's lattice, which were held at the offset of that bicrystal's grains, and r²SCAN relaxed the 21 Å between them again, in a slab with about 7 Å or more of each.", "tests": "On 15 ordered grain boundaries in 11 conductors, 25 Å of each crystal in the slab changed the resistance by at most 0.5%. Relaxing a region about 10 Å thicker around each of those boundaries changed its resistance by at most 2%. As a second code, SIESTA with TBtrans repeated 200 of our smaller ordered boundaries in PBEsol, on the same structures and by the same formula. Of those, 95 had a guest, and 183 were drawn at random. It gave no result on 2 more. Our DFT code's whole resistance differed from SIESTA's by a median 1.3%, and by at most 20%.", "lab_check": "This method missed its lab check. As a share of what measured polycrystals show for each boundary crossed, which is itself uncertain by up to twofold, the median resistance of clean coincidence boundaries was about 90% in Al, 20% in Cu and 20% in Ni. Against less certain measurements it was about 50% in Au and 80% in Mo. Aluminium's coherent twin resisted 9 times as much as in its one measurement, in each of two programs. Earlier studies by this method missed too, as real boundaries in bulk metals resisted more than the calculated ones.", "doubts": ["Some of these results are doubtful; see the notes after them."], "results": {"r²SCAN": {"specific_resistance_fOhm_m2": 0.495, "conductance_per_fOhm_m2": 1.088, "perfect_crystal's_ballistic_conductance_per_fOhm_m2": {"lower grain": 2.34, "upper grain": 2.38}, "percent_of_channels_reflected": {"lower grain": 53.4, "upper grain": 54.3}, "percent_that_must_reflect_for_want_of_a_channel_at_the_same_wavevector_of_this_cell": {"lower grain": 4.0, "upper grain": 6.0}, "program's_estimate_of_the_k_sum's_error_in_the_conductance_percent": 0.7}, "PBEsol": {"specific_resistance_fOhm_m2": 0.512, "conductance_per_fOhm_m2": 1.065, "perfect_crystal's_ballistic_conductance_per_fOhm_m2": {"lower grain": 2.32, "upper grain": 2.36}, "percent_of_channels_reflected": {"lower grain": 54.1, "upper grain": 54.9}, "percent_that_must_reflect_for_want_of_a_channel_at_the_same_wavevector_of_this_cell": {"lower grain": 5.0, "upper grain": 6.0}, "program's_estimate_of_the_k_sum's_error_in_the_conductance_percent": 0.8}, "LAK": {"specific_resistance_fOhm_m2": 0.475, "conductance_per_fOhm_m2": 1.116, "perfect_crystal's_ballistic_conductance_per_fOhm_m2": {"lower grain": 2.36, "upper grain": 2.4}, "percent_of_channels_reflected": {"lower grain": 52.6, "upper grain": 53.4}, "percent_that_must_reflect_for_want_of_a_channel_at_the_same_wavevector_of_this_cell": {"lower grain": 4.0, "upper grain": 6.0}, "program's_estimate_of_the_k_sum's_error_in_the_conductance_percent": 0.8}}, "range_across_methods_as_percent_of_their_mean": 7.4, "resistivity_that_one_such_boundary_across_a_line_every_10_nm_would_add_uOhm_cm": {"r²SCAN": 4.95, "PBEsol": 5.12, "LAK": 4.75}, "copper_calculated_likewise": {"boundary": "Σ5 (430)/(100)[001] asymmetric tilt boundary", "specific_resistance_fOhm_m2": {"r²SCAN": 0.213, "PBEsol": 0.213, "LAK": 0.219}, "this_boundary's_over_that": {"r²SCAN": 2.3, "PBEsol": 2.4, "LAK": 2.2}}, "the_boundary": {"about": "In r²SCAN, for the clean boundary in the periodic bicrystal. A bond joins atoms within 3.24 Å. An atom is disturbed if its neighbours lie, as a root mean square, over a tenth of the shortest bond from their places in either grain.", "lattice_constants_A": [3.801, 3.801, 3.801], "energy_J_m2": 1.601, "excess_volume_A3_per_A2": 0.37, "repeat's_area_A2": 36.1, "the_boundary's_plane_is": "no mirror or glide plane", "disturbed_atoms_per_nm2": 36.0, "net_bonds_missing_per_nm2": 27.7, "shortest_distances_A": {"bicrystal": {"Rh–Rh": 2.42}, "bulk": {"Rh–Rh": 2.69}}}, "its_electrons": {"method": "r²SCAN", "percent_reflected_at_0.15_eV_below_the_Fermi_level_at_it_and_0.15_eV_above": [55, 54, 53], "least_and_most_Bader_charge_e": {"between_the_crystals": {"Rh": [-0.05, 0.03]}, "in_the_lower_crystal": {"Rh": 0.0}}}, "structure": {"repeat_in_the_plane_A": [[3.8006, 0.0, 0.0], [1.9003, 9.5016, 0.0]], "lower_crystal": {"fills_the_heights_below_A": 4.457, "vectors_A": [[-3.8006, 0.0, 0.0], [1.9003, -9.5016, 0.0], [0.0, 2.6604, 0.3801]], "atoms_A": [["Rh", 0.95, 3.421, 7.308]]}, "atoms_between_A": [["Rh", 0.95, 3.804, 4.641], ["Rh", 4.751, 6.461, 5.024], ["Rh", 4.751, 9.122, 5.391], ["Rh", 2.85, 2.276, 5.794], ["Rh", 2.85, 4.934, 6.174], ["Rh", 2.85, 7.596, 6.552], ["Rh", 0.95, 0.758, 6.926], ["Rh", 0.95, 3.419, 7.294], ["Rh", 4.751, 6.074, 7.686], ["Rh", 4.751, 8.741, 8.045], ["Rh", 2.85, 1.897, 8.456], ["Rh", 2.85, 4.555, 8.826], ["Rh", 2.85, 7.221, 9.201], ["Rh", 0.95, 0.394, 9.596], ["Rh", 0.95, 3.051, 9.956], ["Rh", 4.751, 5.691, 10.357], ["Rh", 4.751, 8.354, 10.676], ["Rh", 2.85, 1.52, 11.131], ["Rh", 2.85, 4.166, 11.523], ["Rh", 2.85, 6.799, 11.873], ["Rh", 0.95, 0.021, 12.271], ["Rh", 0.95, 2.63, 12.578], ["Rh", 4.751, 5.241, 12.979], ["Rh", 4.751, 8.11, 13.202], ["Rh", 2.85, 1.146, 13.973], ["Rh", 2.85, 4.735, 14.86], ["Rh", 2.85, 8.679, 14.881], ["Rh", 0.95, 2.791, 15.008], ["Rh", 4.751, 6.6, 15.098], ["Rh", 4.751, 8.587, 16.777], ["Rh", 2.85, 2.811, 16.779], ["Rh", 0.95, 0.927, 16.798], ["Rh", 0.95, 4.68, 16.823], ["Rh", 2.85, 6.622, 16.844], ["Rh", 2.85, 0.933, 18.686], ["Rh", 4.751, 6.633, 18.693], ["Rh", 2.85, 8.52, 18.695], ["Rh", 2.85, 4.711, 18.716], ["Rh", 0.95, 2.809, 18.713], ["Rh", 0.95, 0.918, 20.587], ["Rh", 0.95, 4.735, 20.6], ["Rh", 4.751, 8.525, 20.6], ["Rh", 2.85, 2.827, 20.61], ["Rh", 2.85, 6.616, 20.611], ["Rh", 2.85, 8.528, 22.499], ["Rh", 4.751, 6.629, 22.51], ["Rh", 2.85, 4.724, 22.509], ["Rh", 0.95, 2.826, 22.502], ["Rh", 2.85, 0.924, 22.505], ["Rh", 0.95, 0.926, 24.402], ["Rh", 4.751, 8.527, 24.399], ["Rh", 2.85, 6.627, 24.399], ["Rh", 0.95, 4.725, 24.403], ["Rh", 2.85, 2.825, 24.399]], "upper_crystal": {"fills_the_heights_above_A": 25.347, "vectors_A": [[-1.9003, -1.9003, 0.0], [1.9003, -1.9003, 0.0], [0.0, 1.9003, 1.9003]], "atoms_A": [["Rh", 2.85, 6.627, 20.596]]}}, "notes_on_the_results": {"doubts": ["In the transmission's longer slab r²SCAN leaves a force of 0.11 eV/Å on a relaxed atom."]}, "run_times": ["r²SCAN relaxation between two leads, in our DFT code (92 atoms): 14 s on one H200.", "r²SCAN transmission in our DFT code (133 atoms): 503 s on one H200.", "PBEsol transmission in our DFT code (133 atoms): 531 s on one H200.", "LAK transmission in our DFT code (133 atoms): 3,041 s on one H200."]}